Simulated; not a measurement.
{"formula": "Y6Pt13Al4", "space_group": "Im-3m", "property": "electric field gradients and quadrupole couplings", "method": {"name": "r²SCAN", "program": "dft", "known_error": "These runs use's own PAW data, which differ from the ground state's."}, "notes": ["The gradients are for atoms at rest. Vzz is the tensor's principal value of largest size. A coupling is the size of eQVzz/h, for the isotope's tabulated quadrupole moment Q (Stone, IAEA, INDC(NDS)-0833, 2021). A site's number counts its element's sites in the structure's order.", "Spin–orbit coupling is left out, which can move the gradients at and beside Pt. In our tests it moved some heavy elements' by next to nothing, and Bi's in Bi₂Se₃ by over half."], "caution": "Some of these results are doubtful; see the notes after them.", "values": {"sites": {"Y": {"Vzz_1e21_V_per_m2": 4.66, "asymmetry": 0.0}, "Pt1": {"Vzz_1e21_V_per_m2": 0.0}, "Pt2": {"Vzz_1e21_V_per_m2": 34.0, "asymmetry": 0.25, "Vzz_axis": "along ⟨110⟩"}, "Al": {"Vzz_1e21_V_per_m2": 4.75, "asymmetry": 0.0, "isotope": "27Al", "quadrupole_coupling_size_MHz": 16.9, "highest_NQR_line_MHz": 5.06}}}, "structure": {"cell": {"a": 9.486}, "sites": [["Y", "12e", 0.3005, 0, 0], ["Pt", "2a", 0, 0, 0], ["Pt", "24h", 0, 0.3204, 0.3204], ["Al", "8c", 0.25, 0.25, 0.25]], "relaxed_in": "r²SCAN", "starting_structure": "a measured one from the Crystallography Open Database"}, "ground_state": {"method": "r²SCAN", "program": "dft", "energy_above_hull_meV_per_atom": 0, "magnetic_order": "none"}, "notes_on_the_results": {"notes": ["By Löwdin's projections in the DFT code, Pt2's d orbitals hold 9.03 electrons, and dxy + dx²−y² − (dxz + dyz)/2 − dz² is −0.13, with z along the axis of Vzz. These counts move charge from anions to cations, so they compare only between sites with like neighbours, and to about 0.03 electron. A positive imbalance makes Vzz more positive, but uneven p orbitals, which aren't counted, often outweigh it.", "The gradient at Pt2 is what is left of large parts that cancel.", "At Y and Al, a coarser mesh of k-points may change the gradient by up to a quarter, or by 0.04 × 10²¹ V/m² where it is small.", "We haven't compared a gradient at Pt2 with measurement, so the known error doesn't cover it."]}, "run_times": {"this_property": ["r²SCAN single point with electric field gradients (23 atoms, 8×8×8 k-mesh): 54 s on 4 vCPUs (Intel Xeon).", "r²SCAN single point with electric field gradients on a coarser k-mesh as a check (23 atoms, 6×6×6 k-mesh): 45 s on 4 vCPUs (Intel Xeon).", "r²SCAN single point (23 atoms, 6×6×6 k-mesh): 38 s on 4 vCPUs (AMD EPYC).", "Together these used 9.1 vCPU-minutes."]}}